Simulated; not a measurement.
{"formula": "NaN3", "space_group": "R-3m", "property": "refractive index and optical absorption", "method": {"name": "r²SCAN by independent particles, moved to HSE06's gap, without excitons, local fields, phonons or spin–orbit coupling", "program": "dft", "known_error": "In our tests on 54 crystals with direct gaps over 1.2 eV, it missed the refractive index measured below the gap by 3% on average, while Abbe numbers were about a quarter too high, and absorption near the edge was often only half the measured."}, "notes": ["Local fields, which are strong in a molecule or a molecular ion, would lower the index most along its bonds, and can halve the birefringence.", "Coordinates of k are in the reciprocal axes of the conventional cell.", "The remaining notes are on the crystal's structure and ground state.", "r²SCAN makes azides too stable beside N₂. So an azide can seem stable though the real one would release energy by giving off N₂.", "The gap in r²SCAN is typically 20 to 30% too narrow, by our tests."], "structure": {"cell": {"a": 3.61, "c": 15.251}, "sites": [["Na", "3a", 0, 0, 0], ["N", "3b", 0, 0, 0.5], ["N", "6c", 0, 0, 0.4231]], "relaxed_in": "r²SCAN", "starting_structure": "a measured one from the Crystallography Open Database"}, "values": {"refractive_index_at_long_wavelengths": 1.66, "electronic_permittivity": 2.91, "refractive_index_at_589_nm": 1.69, "refractive_index_at_589_nm_by_polarisation": {"across c": 1.39, "along c": 2.3}, "birefringence_at_long_wavelengths": 0.841, "birefringence_at_589_nm": 0.912, "abbe_number": 31, "onset_of_direct_absorption_at_1_per_μm_eV": 6.1, "onset_above_band_gap_eV": 0.75, "onset_of_direct_absorption_at_10_per_μm_eV": 6.33, "direct_absorption_at_589_nm_per_μm": 0, "efficiency_of_an_ideal_solar_cell_0.5_μm_thick_by_direct_absorption_percent": 0.0}, "measured": ["Measured: electronic permittivity 2.2.", "Measured: refractive index 1.38 (in the basal plane).", "Measured: refractive index 1.52 (along c).", "Measured: size of the birefringence 0.36 (at 589 nm)."], "ground_state": {"method": "r²SCAN", "program": "dft", "energy_above_hull_meV_per_atom": 0, "magnetic_order": "none"}, "notes_on_the_results": {"notes": ["Every transition is moved up by 0.90 eV, which makes the least direct gap 5.81 eV, as in HSE06. The band gap in HSE06 is 5.35 eV, and without phonons nothing is absorbed between the two.", "The transition across r²SCAN's least direct gap, at the zone-boundary point k = (0.5, 0, 0.5), is forbidden or nearly so: its Kane energy 2|p|²/m is under 0.01 eV. The first transition at that point whose mean Kane energy is 1 eV or more lies 0.67 eV higher.", "Some polarisation reaches 1 per μm at 6.01 eV, and at 6.27 eV all of them do, a spread of 0.26 eV. By axis, it is first reached at 6.27 eV across c and 6.01 eV along c.", "Up to 13 eV, the mean ε₂, smoothed, has peaks of 14 at 6.9 eV, 0.64 at 10.9 eV and 2.8 at 12.6 eV.", "The mean indices, the absorption, its onsets and the efficiency are from n and k averaged over the three principal polarisations, whose permittivities are the eigenvalues of the complex tensor. The electronic permittivity is the mean of those eigenvalues in the static limit, and so needn't be the mean index squared.", "The onsets share the error of HSE06's gap. In our tests on crystals other than halides to which it gave 4 to 6 eV, HSE06 missed 14 measured band gaps by 0.4 eV on average, nearly always too narrow, and 28 edges of absorption by as much, either way."]}, "run_times": {"this_property": ["HSE06 single point with band energies (4 atoms, 108 k-points, bands at 2 k-points): 4 s on 16 vCPUs (AMD EPYC).", "r²SCAN single point with independent-particle optics, 2 runs (4 atoms, 320 k-points): 3 s (1 k-point for the optics, 9 empty bands) and 20 s (14 empty bands) on 4 vCPUs (AMD EPYC).", "Together these used 2.6 vCPU-minutes."]}}